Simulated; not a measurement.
{"formula": "PdPtAuIn", "space_group": "Pmmm", "property": "Bader charges", "method": {"name": "r²SCAN, with Bader's analysis of the density", "program": "our DFT code", "known_error": "In our tests on over 100 crystals, our DFT code's and VASP's mean charges of an element differed by 0.01 e in the median, and by about 0.3 e at most, in perchlorates, where our DFT code's match a calculation with all the electrons."}, "notes": ["A Bader charge is not an oxidation state: in a salt it's usually smaller, and in an alloy it also counts how the atoms share the space.", "Our own script averages the atoms' charges, and gives any maximum of the density on a bond between two like atoms of a non-metal or metalloid to those atoms.", "Electrons between the atoms, as in an electride, count as an atom's unless the density has a maximum there.", "The values leave out spin–orbit coupling."], "values": {"mean_charges_e": {"Pd": -0.16, "Pt": -0.53, "Au": -0.31, "In": 1.0}, "mean_basin_volumes_Å3": {"Pd": 15.9, "Pt": 18.7, "Au": 18.0, "In": 14.0}}, "structure": {"cell": {"a": 3.884, "b": 4.135, "c": 4.154}, "sites": [["Pd", "1a", 0, 0, 0], ["Pt", "1g", 0, 0.5, 0.5], ["Au", "1f", 0.5, 0.5, 0], ["In", "1d", 0.5, 0, 0.5]], "relaxed_in": "r²SCAN", "starting_structure": "a calculated one from the Alexandria database"}, "ground_state": {"method": "r²SCAN", "program": "our DFT code", "energy_above_hull_meV_per_atom": 0, "magnetic_order": "none"}, "run_times": {"this_property": ["Our DFT code, r²SCAN single point with Bader charges (4 atoms, 3,168 k-points): 35 s on 4 vCPUs (AMD EPYC)."]}}